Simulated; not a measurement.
{"fragment": "CH3Cl", "formula": "CH3Cl", "face": "Mo₅Si₃(110)", "about": "Part of a network of reactions for the thermal atomic layer deposition of Mo5Si3 on itself. The slab was cut from the crystal at rev-vdW-DF2's lattice (a = 9.661, c = 4.905 Å), and is 6.8 Å thick, with its lowest 39% of atoms held and Si outermost. In rev-vdW-DF2 it had the lowest surface energy of 18 endings of 3 low-index faces that aren't polar, each in its smallest cell, at chemical potentials midway between those of the film's equilibria with its two neighbouring solids. In rev-vdW-DF2's tests of this slab with Cl, CO and an adatom, a finer k-mesh than the energies' moved an energy of adsorption by up to 0.01 eV (0.7%), a wider cell (where the site was the same) by 0.010 eV (0.5%), and more held layers by 0.11 eV (5.8%), where the percentages are of those energies' mean size.", "method": "Plane-wave PAW DFT. rev-vdW-DF2 made the structures and vibrations, from starts that learned potentials proposed, and r²SCAN+rVV10, optB88-vdW and RPBE are single points on those structures. optB88-vdW is close kin to rev-vdW-DF2, so their agreement shows little, and RPBE has no dispersion, so it binds large fragments too weakly. A star marks what is adsorbed. Each fragment is alone in its cell on a clean face, where a film that grows is crowded and rough. Energies are electronic, with no zero-point energy unless they say so. The slab is Mo30Si24, with its lowest 21 atoms held, in a cell of 1.01 nm² by 25 Å, with a dipole correction. Its k-mesh is 2×2 shifted for structures and 3×3 for energies, which are extrapolated from a Gaussian smearing of 0.2 eV. Each energy had a search for lower electronic states. rev-vdW-DF2's also tested for a magnet, and the other methods have spin only where it found one. Free molecules and solids were relaxed in rev-vdW-DF2 too, in cells and meshes of their own, and each method has one cutoff for them and the slab. Atoms count as bonded within 1.22 times the sum of their covalent radii plus 0.1 Å, and hollows of different stacking aren't told apart. Wavenumbers are with the slab held still, so by the reduced mass the stretch of a bond to one of its atoms is too low, by up to about half where that atom is much the lighter.", "search": "The learned potential PET-MAD relaxed 40 starts, which were made by docking it at random sites. It then tried 16 changes to the lowest. Another learned potential relaxed 96 more starts. DFT relaxed 5 of the proposed structures.", "known_errors": ["Against 9 binding energies of H, O and small molecules on Ru, Rh and Ir, derived from measurements, the mean absolute error was 0.33 eV (29% of the mean size) in rev-vdW-DF2, 0.49 (43%) in r²SCAN+rVV10, 0.33 (29%) in optB88-vdW and 0.29 (25%) in RPBE. In rev-vdW-DF2, all of them were too strong. RPBE's error is mostly that of NH₃ and two alkanes, which it binds too weakly or not at all. In rev-vdW-DF2, 7 differences between them of over 0.2 eV (0.61 on average) were 25% off, and 100% had the right sign. So rev-vdW-DF2 missed our pass mark (0.2 eV and 25%, with differences under 50% off and 85% right in sign). Trends between faces are barely tested. No measured case had a halogen, a precursor or a large ligand, or was on Mo or a compound.", "A random 75 early fragments were searched again, about three times as hard and from another seed. In rev-vdW-DF2 that found a state over 0.1 eV lower (3% of a mean formation energy) in 6 of them, by at most 0.8 eV. The larger ones among them had had about 50 to 65 starts on PET-MAD, where later ones have 112."], "adsorption_energy_eV": {"reaction": "CH3Cl(g) → CH3Cl*", "rev-vdW-DF2": -0.45, "r²SCAN+rVV10": -0.53, "optB88-vdW": -0.45, "RPBE": 0.29, "range": "0.82 eV, 191% of their mean size (0.08 eV without RPBE)", "signs": "differ, but only by RPBE's"}, "formation_energy_eV": {"reaction": "CH4(g) + HCl(g) → CH3Cl* + H2(g)", "rev-vdW-DF2": 0.4, "r²SCAN+rVV10": 0.41, "optB88-vdW": 0.37, "RPBE": 1.23, "range": "0.86 eV, 143% of their mean size (0.04 eV without RPBE)", "signs": "agree"}, "desorption": {"about": "Whole, by detailed balance with an ideal gas, assuming that every collision sticks with no barrier, on 15 sites a nm². It may react sooner. The adsorbate's atoms vibrate harmonically on a rigid slab, with imaginary modes and those under 50 cm⁻¹ raised to that, which understates the entropy of what is loosely bound.", "°C": [200, 300, 400], "rev-vdW-DF2_zero_point_change_on_adsorbing_eV": 0.02, "free_energy_of_adsorption_at_10_Pa_eV": {"rev-vdW-DF2": [0.7, 0.93, 1.16], "r²SCAN+rVV10": [0.62, 0.84, 1.07], "optB88-vdW": [0.7, 0.92, 1.15]}, "log10_rate_constant_per_s": {"rev-vdW-DF2": [11.6, 12.2, 12.6], "r²SCAN+rVV10": [10.6, 11.4, 12.0], "optB88-vdW": [11.5, 12.1, 12.6], "range": [1.0, 0.8, 0.6]}, "unbound_at_this_structure_or_too_weakly_bound_for_a_rate_in": ["RPBE"]}, "in_rev-vdW-DF2": {"bonded": "Cl to 2 Mo", "bonds_to_the_slab_Å": {"Cl5–Mo(s)": [2.57, 2.57]}, "own_bonds_Å": {"C1–H2": 1.09, "C1–H3": 1.1, "C1–H4": 1.09, "C1–Cl5": 1.85}, "bader_charge_e": -0.04, "bader_charges_e": {"C1": 0.06, "H2": 0.07, "H3": 0.08, "H4": 0.07, "Cl5": -0.32}, "work_function_eV": {"clean": 4.92, "with_it": 4.04}, "d_band_centre_of_the_bonded_atoms_when_clean_eV": -0.32, "largest_move_of_a_slab_atom_Å": 0.12, "wavenumbers_cm-1": "67 81 99 154 176 197 526 948 950 1270 1391 1397 2955 3072 3103", "structure_Å": "C1 0.00 0.00 2.38; H2 0.52 0.72 3.02; H3 0.68 -0.57 1.74; H4 -0.68 -0.65 2.94; Cl5 -1.07 1.01 1.26; Mo(s) -0.01 1.87 -0.92; Mo(s) -1.85 -0.12 -0.92"}, "run_times": ["a search for a fragment's poses with the learned potential PET-MAD (59 atoms): 156 s on 16 vCPUs (AMD EPYC).", "relaxations with a learned potential, and not DFT (59 atoms): 15 s on one shared H100.", "rev-vdW-DF2 relaxation of a slab, 6 runs (54 to 59 atoms): 20 to 221 s each on 16 vCPUs (AMD EPYC).", "rev-vdW-DF2 single point on a slab, with a search for lower electronic states, 3 runs (54 to 59 atoms): 17 to 205 s each on 16 vCPUs (AMD EPYC, Intel Xeon).", "r²SCAN+rVV10 single point on a slab, with a search for lower electronic states, 2 runs (54 to 59 atoms): 51 to 123 s each on 16 vCPUs (AMD EPYC).", "optB88-vdW single point on a slab, with a search for lower electronic states, 2 runs (54 to 59 atoms): 41 to 64 s each on 16 vCPUs (Intel Xeon).", "RPBE single point on a slab, with a search for lower electronic states, 2 runs (54 to 59 atoms): 39 to 41 s each on 16 vCPUs (AMD EPYC, Intel Xeon).", "rev-vdW-DF2 force constants of an adsorbate by finite differences in the DFT code (59 atoms): 254 s on 16 vCPUs (AMD EPYC)."]}